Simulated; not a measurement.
{"formula": "Hf2PdPt9", "space_group": "P4/mmm", "property": "Bader charges", "method": {"name": "r²SCAN, with Bader's analysis of the density", "program": "our DFT code", "known_error": "In our tests on over 100 crystals, our DFT code's and VASP's mean charges of an element differed by 0.01 e in the median, and by about 0.3 e at most, in perchlorates, where our DFT code's match a calculation with all the electrons."}, "notes": ["Sites are numbered by element in the order of the structure's list, and are given only where an element's atoms differ by 0.05 e or more.", "A Bader charge is not an oxidation state: in a salt it's usually smaller, and in an alloy it also counts how the atoms share the space.", "Our own script averages the atoms' charges, and gives any maximum of the density on a bond between two like atoms of a non-metal or metalloid to those atoms.", "Electrons between the atoms, as in an electride, count as an atom's unless the density has a maximum there.", "The values leave out spin–orbit coupling."], "structure": {"cell": {"a": 3.984, "c": 11.941}, "sites": [["Hf", "2g", 0, 0, 0.3275], ["Pd", "1a", 0, 0, 0], ["Pt", "1c", 0.5, 0.5, 0], ["Pt", "2e", 0, 0.5, 0.5], ["Pt", "2h", 0.5, 0.5, 0.3338], ["Pt", "4i", 0, 0.5, 0.1674]], "relaxed_in": "r²SCAN", "starting_structure": "a calculated one from the Alexandria database"}, "values": {"mean_charges_e": {"Hf": 2.0, "Pd": 0.12, "Pt": -0.46}, "charges_of_unlike_sites_e": {"Pt1": -0.14, "Pt2": -0.61, "Pt3": -0.6, "Pt4": -0.39}, "mean_basin_volumes_Å3": {"Hf": 11.2, "Pd": 14.2, "Pt": 17.0}}, "ground_state": {"method": "r²SCAN", "program": "our DFT code", "energy_above_hull_meV_per_atom": 5, "magnetic_order": "none"}, "run_times": {"this_property": ["Our DFT code, r²SCAN single point with Bader charges (12 atoms, 486 k-points): 30 s on 4 vCPUs (AMD EPYC)."]}}